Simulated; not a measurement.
{"formula": "PaSb2", "space_group": "P4/nmm", "property": "orbital make-up of the electronic states", "method": {"name": "r²SCAN+rVV10, with Löwdin's projections of the states", "program": "our DFT code", "known_error": "In our tests on 61 crystals, our DFT code and VASP agreed within 0.05 eV on a centre and 1 point on a share nine times in ten, but another choice of orbitals often changes a share by 10 to 60% of itself, and typically moves a centre by 0.1 eV, or by 0.3 for an early metal's d and 0.7 for a metal's p."}, "notes": ["Our DFT code projects the states on free atoms' orbitals, made orthogonal by Löwdin's method, and our own script averages over energy, so counts and shares are approximate.", "A shell's centre is the mean energy of the middle 80% of its filled states, over all its element's atoms, and its marks are the means around their 10% and 90% points. Its count includes its share of the bonds, so a formally empty shell has one too.", "Energies are from the Fermi level, and states are counted down to −12 eV, or −17 for Pa 6d, Sb 5s and Sb 5p. A shell may have gaps between its marks, so its centre is a mean and needn't be a level. Weight in a distant band can pull a mark far out, and the centre too.", "In reality the 5f states of Pa are much changed by spin–orbit coupling and by correlation, which are left out, so their figures are only a rough guide.", "Densities of states are of both spins, and are converged to about 5%, except beside narrow peaks and in dips. Those at the Fermi level are averaged over about 0.1 eV, so beside a steep edge they take in its tail.", "The rest of the states lies in shells that aren't named, such as most elements' outer s, or in no orbital, as between the atoms. Most metals' empty p shells aren't projected on, so their neighbours' counts and shares take in part of that weight.", "The d shell of Pa is wide enough to take in part of the neighbours' states, so its weight in the filled states and at the Fermi level can be too high.", "These states are calculated without spin–orbit coupling, which would split Sb 5p.", "The remaining notes are on the crystal's structure and ground state.", "Few compounds of Pa have been made, so a missing competing phase is likelier than usual.", "A partly filled 5f shell has several states in r²SCAN, and a calculation can end in one that is up to 0.1 eV per atom above the lowest, with another gap and another ranking of the magnetic orders. In our tests, r²SCAN's volumes for metals with moments on uranium, plutonium or americium ran from 6% too small to 15% too large.", "The ground state's moments on protactinium are the spins alone, without the orbital moments that spin–orbit coupling brings. The real moments on protactinium, and their order, may be quite different, and in many such metals they vanish.", "DFT can miss strong correlation in the 5f bands of protactinium, so the real states at the Fermi level may be quite different."], "caution": "The crystal's structure or ground state is in some doubt; see the notes after the results.", "structure": {"origin_choice": 2, "cell": {"a": 4.309, "c": 8.733}, "sites": [["Pa", "2c", 0.25, 0.25, 0.2754], ["Sb", "2a", 0.75, 0.25, 0], ["Sb", "2c", 0.25, 0.25, 0.6371]], "relaxed_in": "r²SCAN+rVV10", "starting_structure": "a calculated one from the Materials Project"}, "values": {"filled_shells": {"Pa 6d": {"electrons_per_atom": 3.1, "centre_eV": null, "lower_mark_eV": null, "upper_mark_eV": -1.3}, "Pa 5f": {"electrons_per_atom": 1.7, "centre_eV": -1.19, "lower_mark_eV": -3.3, "upper_mark_eV": -0.1}, "Sb 5s": {"electrons_per_atom": 1.5, "centre_eV": -9.48, "lower_mark_eV": -11.4, "upper_mark_eV": -6.0}, "Sb 5p": {"electrons_per_atom": 3.2, "centre_eV": -2.94, "lower_mark_eV": -5.8, "upper_mark_eV": -1.2}}, "states_at_the_fermi_level_per_eV_per_atom": 0.78, "mean_states_per_eV_per_atom_in_ranges_from_the_fermi_level": {"−1.5 to 0 eV": 0.61, "−0.3 to 0 eV": 0.57, "0 to 0.3 eV": 1.37, "0 to 1.5 eV": 2.94}, "shares_at_the_fermi_level_percent": {"Pa 5f": 74, "Sb 5p": 12, "Pa 6d": 11, "Sb 5s": 1, "the rest": 2}, "states_at_the_fermi_level_per_eV_per_atom_of_its_element": {"Pa 6d": 0.27, "Pa 5f": 1.73, "Sb 5s": 0.011, "Sb 5p": 0.14}}, "ground_state": {"method": "r²SCAN+rVV10", "program": "our DFT code", "energy_above_hull_meV_per_atom": 0, "magnetic_order": "antiferromagnetic", "kind_of_order_is_decided_in_this_method": false}, "notes_on_the_results": {"notes": ["Part of Pa 6d lies far down, among the s bands, which pull its lower mark down to −9.4 eV, and can pull its centre too, which comes out at −3.64 eV, so neither is given as a value.", "Within 1.5 eV of the Fermi level the density of states, per eV and atom and averaged over about 0.1 eV, is highest (5.44) at +0.50 eV. It stays above half of that from +0.28 to +1.23 eV. Within 1.5 eV of the Fermi level it is lowest (0.36) at −0.75 eV.", "The remaining notes are on the crystal's structure and ground state.", "The magnetic order is undecided, since the lowest states are too close to rank with confidence. Only some starts reach its moments, and DFT often gives such a metal moments that the real one lacks, so this one's may not be real.", "Spin–orbit coupling takes the ground state's density of states at the Fermi level from 0.78 to 1.02 per eV per atom. So large a change may come from a sharp peak, and is then unreliable.", "The moments vanish in a run with spin–orbit coupling, so the magnetic order that is given may exist only without it."]}, "run_times": {"this_property": ["Our DFT code, r²SCAN+rVV10 single point with density of states (12 atoms, 192 k-points, 900-point k-mesh for the density of states, spin-polarised): 40 s on 16 vCPUs (AMD EPYC)."]}}